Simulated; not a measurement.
{"formula": "Au8Zn2Sn", "space_group": "C2/m", "property": "electric field gradients and quadrupole couplings", "method": {"name": "r²SCAN", "program": "dft", "known_error": "These runs use's own PAW data, which differ from the ground state's."}, "notes": ["The gradients are for atoms at rest. Vzz is the tensor's principal value of largest size. A coupling is the size of eQVzz/h, for the isotope's tabulated quadrupole moment Q (Stone, IAEA, INDC(NDS)-0833, 2021). A site's number counts its element's sites in the structure's order.", "Spin–orbit coupling is left out, which can move the gradients at and beside Au and Sn. In our tests it moved some heavy elements' by next to nothing, and Bi's in Bi₂Se₃ by over half."], "caution": "Some of these results are doubtful; see the notes after them.", "structure": {"cell": {"a": 15.45, "b": 5.686, "c": 4.545, "beta": 92.57}, "sites": [["Au", "4i", 0.1899, 0, 0.2476], ["Au", "4i", 0.449, 0, 0.7461], ["Au", "8j", 0.1341, 0.2579, 0.7349], ["Zn", "4i", 0.2832, 0, 0.7605], ["Sn", "2a", 0, 0, 0]], "relaxed_in": "r²SCAN", "starting_structure": "a calculated one from the Alexandria database"}, "values": {"sites": {"Au1": {"Vzz_1e21_V_per_m2": -14.7, "asymmetry": 0.04, "Vzz_axis": "at 38° to its shortest bond (to Zn)", "isotope": "197Au", "quadrupole_coupling_size_MHz": 195, "highest_NQR_line_MHz": 97.3}, "Au2": {"Vzz_1e21_V_per_m2": 16.1, "asymmetry": 0.79, "Vzz_axis": "along b", "isotope": "197Au", "quadrupole_coupling_size_MHz": 213, "highest_NQR_line_MHz": 117}, "Au3": {"Vzz_1e21_V_per_m2": -14.2, "asymmetry": 0.79, "Vzz_axis": "at 44° to its shortest bond (to Zn)", "isotope": "197Au", "quadrupole_coupling_size_MHz": 188, "highest_NQR_line_MHz": 103}, "Zn": {"Vzz_1e21_V_per_m2": -4.38, "asymmetry": 0.67, "isotope": "67Zn", "quadrupole_coupling_size_MHz": 12.9, "highest_NQR_line_MHz": 3.61}, "Sn": {"Vzz_1e21_V_per_m2": 17.8, "asymmetry": 0.56}}}, "ground_state": {"method": "r²SCAN", "program": "dft", "energy_above_hull_meV_per_atom": 57, "magnetic_order": "none"}, "notes_on_the_results": {"notes": ["By Löwdin's projections in the DFT code, Au1's d orbitals hold 9.77 electrons, and dxy + dx²−y² − (dxz + dyz)/2 − dz² is +0.02, with z along the axis of Vzz; Au2's d orbitals hold 9.75 electrons, and dxy + dx²−y² − (dxz + dyz)/2 − dz² is −0.02, with z along the axis of Vzz; Au3's d orbitals hold 9.75 electrons, and dxy + dx²−y² − (dxz + dyz)/2 − dz² is +0.02, with z along the axis of Vzz. These counts move charge from anions to cations, so they compare only between sites with like neighbours, and to about 0.03 electron. A positive imbalance makes Vzz more positive, but uneven p orbitals, which aren't counted, often outweigh it.", "The gradient at Au1, Au2 and Au3 is less sure than the known error says. Those of linear gold(I) were 11 to 38% too small, and those of square-planar gold(III) up to 1.9 mm/s off, most of all where the measured one is near zero.", "At Zn and Sn, a coarser mesh of k-points may change the gradient by up to a quarter, or by 0.04 × 10²¹ V/m² where it is small.", "The remaining notes are on the crystal's structure and ground state.", "Another structure of this formula, one from Alexandria in space group C2/m too but with its atoms arranged differently, lies 23 meV per atom below the crystal."]}, "run_times": {"this_property": ["r²SCAN single point with electric field gradients (11 atoms, 1,008 k-points): 45 s on 16 vCPUs (Intel Xeon).", "r²SCAN single point with electric field gradients on a coarser k-mesh as a check (11 atoms, 480 k-points): 60 s on 4 vCPUs (Intel Xeon).", "r²SCAN single point (11 atoms, 480 k-points): 36 s on 16 vCPUs (Intel Xeon).", "Together these used 26 vCPU-minutes."]}}